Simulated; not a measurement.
{"formula": "C13H7Cl2FO2", "space_group": "P2_1", "property": "orbital make-up of the electronic states", "method": {"name": "r²SCAN+rVV10, with Löwdin's projections of the states", "program": "our DFT code", "known_error": "In our tests on 61 crystals, our DFT code and VASP agreed within 0.05 eV on a centre and 1 point on a share nine times in ten, but another choice of orbitals often changes a share by 10 to 60% of itself, and typically moves a centre by 0.1 eV, or by 0.3 for an early metal's d and 0.7 for a metal's p."}, "notes": ["Our DFT code projects the states on free atoms' orbitals, made orthogonal by Löwdin's method, and our own script averages over energy, so counts and shares are approximate.", "A shell's centre is the mean energy of the middle 80% of its filled states, over all its element's atoms, and its marks are the means around their 10% and 90% points. Its count includes its share of the bonds, so a formally empty shell has one too.", "What a shell has below the lowest energy that is counted, as in the 2s bands of N, O and F, is left out, so its count can be short.", "Energies are from the valence-band top, and states are counted down to −12 eV. A shell may have gaps between its marks, so its centre is a mean and needn't be a level. Weight in a distant band can pull a mark far out, and the centre too.", "The shares of the highest filled and the lowest empty state are means over any states that are degenerate with them. Those within 0.3 eV can differ, since a flatter band nearby can outweigh that state.", "The rest of the states lies in shells that aren't named, such as most elements' outer s, or in no orbital, as between the atoms.", "The remaining notes are on the crystal's structure and ground state.", "In a crystal of molecules, the gap in r²SCAN+rVV10 was typically 35 to 45% narrower than by G₀W₀ in our tests."], "structure": {"cell": {"a": 12.045, "b": 3.777, "c": 12.661, "beta": 104.29}, "sites": [["C", "2a", 0.0591, 0, 0.2862], ["C", "2a", 0.1097, 0.665, 0.1284], ["C", "2a", 0.1349, 0.4736, 0.6063], ["C", "2a", 0.1364, 0.5505, 0.7137], ["C", "2a", 0.1397, 0.855, 0.226], ["C", "2a", 0.189, 0.5649, 0.0716], ["C", "2a", 0.2267, 0.5809, 0.5659], ["C", "2a", 0.2267, 0.7302, 0.7812], ["C", "2a", 0.2563, 0.9291, 0.2679], ["C", "2a", 0.3031, 0.6483, 0.116], ["C", "2a", 0.3179, 0.7573, 0.6339], ["C", "2a", 0.3194, 0.8335, 0.7414], ["C", "2a", 0.3384, 0.8271, 0.2147], ["H", "2a", 0.0651, 0.3269, 0.5547], ["H", "2a", 0.1612, 0.4186, -0.0038], ["H", "2a", 0.2271, 0.5216, 0.4825], ["H", "2a", 0.2243, 0.7907, 0.8642], ["H", "2a", 0.2812, 0.0739, 0.344], ["H", "2a", 0.3904, 0.9758, 0.793], ["H", "2a", 0.428, 0.887, 0.2487], ["O", "2a", 0.0516, 0.4254, 0.762], ["O", "2a", 0.089, 0.1784, 0.3674], ["Cl", "2a", 0.4036, 0.515, 0.0474], ["Cl", "2a", 0.432, 0.8909, 0.5816], ["F", "2a", -0.0011, 0.0643, 0.9139]], "relaxed_in": "r²SCAN+rVV10", "starting_structure": "a measured one from the Crystallography Open Database"}, "values": {"filled_shells": {"C 2p": {"electrons_per_atom": 2.7, "centre_eV": -5.0, "lower_mark_eV": -9.7, "upper_mark_eV": -0.9}, "H 1s": {"electrons_per_atom": 0.7, "centre_eV": -5.84, "lower_mark_eV": -9.9, "upper_mark_eV": -3.4}, "O 2p": {"electrons_per_atom": 4.4, "centre_eV": -4.19, "lower_mark_eV": -8.3, "upper_mark_eV": -1.3}, "Cl 3p": {"electrons_per_atom": 5.1, "centre_eV": -3.16, "lower_mark_eV": -6.5, "upper_mark_eV": -1.3}, "F 2p": {"electrons_per_atom": 5.3, "centre_eV": -6.26, "lower_mark_eV": -9.7, "upper_mark_eV": -3.2}}, "shares_within_0.3_eV_of_the_valence_band_top_percent": {"C 2p": 71, "Cl 3p": 20, "O 2p": 7, "the rest": 1}, "shares_within_0.3_eV_of_the_conduction_band_bottom_percent": {"C 2p": 77, "O 2p": 15, "Cl 3p": 3, "F 2p": 1, "the rest": 4}, "shares_of_the_highest_filled_state_percent": {"C 2p": 73, "Cl 3p": 21, "O 2p": 6, "the rest": 1}, "shares_of_the_lowest_empty_state_percent": {"C 2p": 77, "O 2p": 14, "Cl 3p": 3, "F 2p": 2, "the rest": 4}}, "ground_state": {"method": "r²SCAN+rVV10", "program": "our DFT code", "energy_above_hull_meV_per_atom": 281, "magnetic_order": "none"}, "notes_on_the_results": {"notes": ["The remaining notes are on the crystal's structure and ground state.", "Its volume ends 5% smaller than in the measured structure from which it began. The calculation leaves out thermal and zero-point expansion."]}, "run_times": {"this_property": ["Our DFT code, r²SCAN+rVV10 single point with density of states (50 atoms, 63 k-points, 375-point k-mesh for the density of states): 2.4 min on 16 vCPUs (AMD EPYC)."]}}